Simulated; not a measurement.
{"compound": "Rh(C7H9O2)3", "formula": "C21H27O6Rh", "g_per_mol": 478.3, "ligands_with_charges_guessed_from_their_bond_lengths": {"C7H9O2": "CC(=O)C1=C([O-])CCC1, bound by 2 O in the start"}, "crystal": "This packing is hypothetical. The start is the measured structure of Al(C7H9O2)3 (at 293 K, Perdih, 2012, doi:10.1107/S1600536812021848; COD 2234989), with its Al replaced by Rh. A real crystal of the compound, if there is one, may pack or join in another way, which would probably make it less volatile. As it's used here, it's in P2_1/c and is made of molecules, with 4 C21H27O6Rh in a primitive cell.", "method": "Plane-wave PAW DFT in VASP 6.6.1, at 520 eV, without spin–orbit coupling. rev-vdW-DF2 relaxed the crystal, with its cell and in its starting symmetry unless a mode at Γ proved clearly unstable, and the free molecule. r²SCAN-D4, r²SCAN+rVV10 and, in all but the dearest crystals, PBE0-D4 are single points on those structures. The compound is taken to stay this crystal and to evaporate whole: melting, other crystal forms, the loss of a ligand and decomposition weren't calculated, so a value doesn't show that it can be sublimed. Each molecule is in a cube that keeps it over 9 Å from its images, with a dipole correction. The crystal's k-mesh is 2×1×1 for its energies, in a primitive cell of 8.2×15.0×15.5 Å, and repeats over at least 10.5 Å for its relaxation. PBE0's exact exchange is cut off at 7 Å in both phases. No larger or smaller molecule was tried in the vapour. Its vibrations weren't calculated, so it has no vapour pressure, and the crystal's stability is untested.", "known_errors": ["In a check against measurements, rev-vdW-DF2 met our marks for enthalpies and temperatures, but missed our mark for changes between like compounds. They're mostly halides, carbonyls, cyclopentadienyls and β-diketonates, with no amide or alkoxide. Some vibrations, single points and gases' shapes were redone after its first scores.", "On 69 measured crystals the enthalpy's mean error was 13% in rev-vdW-DF2, 13% in r²SCAN-D4, 19% in r²SCAN+rVV10 and 11% in PBE0-D4, with biases of +8%, +3%, +17% and +3%. Part of that is the measurements', as two of one compound differ by 13% on average, in the 39 that have several. In rev-vdW-DF2 the change between 92 like pairs was off by 14 kJ/mol (81% of its mean size), with the right sign in 40 of the 53 changes of 10 kJ/mol or more.", "On 29, the kelvins at which a measured pressure is reached were off by 8%, 12%, 8% and 12%, in that order of methods, and the pressures by a mean 1.0, 1.6, 1.0 and 1.7 powers of ten. For the 16 metal-organics, hypothetical packings included, log10 of the calculated pressure over the measured one averaged +1.2, +1.9, +0.1 and +2.4, and 9 M(acac)3's entropies of sublimation were 12 to 20% too high, which r²SCAN+rVV10's high enthalpies offset.", "Hypothetical packings were off by 24% in 25 enthalpies and 15% in 6 temperatures, in rev-vdW-DF2. The worst temperature, ZrBr4's, was off by -44%.", "A second DFT program, our DFT code, repeated 44 early crystals' static energies on the same structures. It differed by a mean 1.5% in r²SCAN+rVV10, but was always lower in rev-vdW-DF2: by 4 to 7% for compounds with carbon, and by up to 18% for halides.", "In small crystals, 680 eV (six tested) or finer grids (five) moved the static energies by 0.6% at most. Another 3 Å on the least vacuum and the mesh's least repeat (eleven) moved them by up to 0.3%, or 2% in SbI3. A larger cell for the vibrations moved six crystals' entropies by up to 1.6%, and their lowest optical modes by up to 7%, but in 39 whose first cell had forces of over 0.04 eV/Å it moved the entropy by up to 6%, and in 17 of those a low mode by 10 to 58%. ", "For a random 30 early molecules of over 35 atoms, a longer search of the gas's shapes, from another seed, gained at most 0.6 kJ/mol (0.3% of the static energy). "], "spin": {"net_unpaired_electrons": "0", "about": "No other spin of the crystal's own molecule was calculated."}, "sublimation": [{"change": "Rh(C7H9O2)3, crystal → Rh(C7H9O2)3, gas", "static_energy_kJ_per_mol": {"rev-vdW-DF2": 187.8, "r²SCAN-D4": 173.3, "r²SCAN+rVV10": 196.0, "PBE0-D4": 168.0, "range": "28.0 kJ/mol, 15% of their mean size"}, "enthalpy_at_298_K_kJ_per_mol_guessed_as_2RT_less": {"rev-vdW-DF2": 182.9, "r²SCAN-D4": 168.4, "r²SCAN+rVV10": 191.1, "PBE0-D4": 163.0, "range": "28.1 kJ/mol, 16% of their mean size"}}], "parts_of_the_first_static_energy_kJ_per_mol": {"parting_the_rigid_molecules_in_rev-vdW-DF2": 194.7, "their_relaxing_in_the_gas_in_rev-vdW-DF2": -6.8, "the_D4_term_of_r²SCAN-D4": 107.9, "the_D4_term_of_PBE0-D4": 180.8}, "in_rev-vdW-DF2": {"mean_bonds_Å": {"relaxed_crystal": {"Rh–O": 2.012}, "gas": {"Rh–O": 2.008}}, "crystal": {"density_g_per_cm3": 1.671, "short_contacts_between_molecules_Å": {"C···H": 2.49, "O···H": 2.24, "H···H": 2.11}, "space_group": "P2_1/c", "hall_symbol": "-P 2ybc", "cell_Å_and_degrees": [8.194, 15.504, 14.993, 90.0, 93.156, 90.0], "fractional_sites": "Rh 0.1474 0.6708 0.3370; O 0.1170 0.5424 0.3502; O 0.1842 0.7974 0.3165; O 0.0388 0.6622 0.2141; O 0.2460 0.6892 0.4615; O 0.9198 0.6841 0.3785; O 0.3776 0.6515 0.3006; C 0.1646 0.4998 0.4213; C 0.0690 0.8541 0.3216; C 0.1208 0.6490 0.1443; C 0.2782 0.6239 0.5123; C 0.8457 0.7567 0.3681; C 0.4027 0.6393 0.2178; C 0.2454 0.5357 0.4977; C 0.9057 0.8363 0.3390; C 0.2900 0.6351 0.1437; C 0.1318 0.4042 0.4170; C 0.1218 0.9461 0.3110; C 0.0216 0.6506 0.0570; C 0.3602 0.6377 0.6042; C 0.6712 0.7660 0.3945; C 0.5756 0.6304 0.1877; C 0.3073 0.4841 0.5788; C 0.7728 0.9042 0.3428; C 0.3799 0.6187 0.0594; C 0.4239 0.5474 0.6299; C 0.6153 0.8500 0.3480; C 0.5498 0.5873 0.0957; H 0.0337 0.3899 0.3662; H 0.1004 0.3786 0.4823; H 0.2427 0.3699 0.3974; H 0.2514 0.9483 0.2964; H 0.1049 0.9820 0.3735; H 0.0475 0.9799 0.2582; H 0.0271 0.5877 0.0227; H 0.0723 0.6990 0.0123; H 0.8938 0.6661 0.0686; H 0.2686 0.6614 0.6500; H 0.4555 0.6878 0.6028; H 0.6728 0.7718 0.4683; H 0.5947 0.7099 0.3759; H 0.6568 0.5954 0.2362; H 0.6283 0.6961 0.1823; H 0.3720 0.4247 0.5610; H 0.2057 0.4637 0.6195; H 0.7681 0.9487 0.2853; H 0.7920 0.9452 0.4033; H 0.3186 0.5701 0.0154; H 0.3883 0.6781 0.0189; H 0.4323 0.5363 0.7025; H 0.5473 0.5386 0.6061; H 0.5176 0.8827 0.3824; H 0.5655 0.8346 0.2800; H 0.6475 0.6017 0.0503; H 0.5467 0.5168 0.1045"}, "gas": {"Rh(C7H9O2)3": {"search": "The learned potential OrbMol-v2 relaxed 16 shaken starts, with any groups turned, and no other isomer tried. DFT relaxed the shape that it has in the crystal's start, and the potential's lowest. They ended within 0.3 kJ/mol.", "ligand_atoms_at_bonding_distance": "Rh has 6 O", "dipole_D": 0.25, "structure_Å": "Rh 0.025 -0.005 -0.039; O -1.648 -1.105 -0.164; O 1.795 0.928 0.104; O 0.811 -1.223 -1.427; O -0.694 1.359 1.248; O -0.692 1.096 -1.560; O 0.583 -1.085 1.559; C -2.713 -0.825 0.506; C 2.131 1.898 -0.674; C 1.423 -2.315 -1.121; C -1.892 1.233 1.681; C 0.042 2.020 -2.056; C 1.204 -2.190 1.375; C -2.861 0.250 1.396; C 1.345 2.428 -1.710; C 1.608 -2.814 0.178; C -3.867 -1.766 0.274; C 3.496 2.479 -0.402; C 1.963 -3.085 -2.299; C -2.459 2.266 2.632; C -0.496 2.884 -3.178; C 1.646 -3.010 2.569; C -4.138 0.566 2.153; C 1.761 3.591 -2.591; C 2.346 -4.099 0.505; C -3.672 1.552 3.247; C 0.770 3.517 -3.774; C 1.928 -4.393 1.963; H -3.595 -2.506 -0.488; H -4.761 -1.212 -0.054; H -4.135 -2.287 1.208; H 3.942 1.983 0.467; H 3.426 3.562 -0.212; H 4.154 2.346 -1.276; H 1.473 -4.069 -2.373; H 3.043 -3.270 -2.182; H 1.784 -2.522 -3.223; H -2.763 3.150 2.039; H -1.705 2.604 3.357; H -1.164 3.646 -2.734; H -1.097 2.297 -3.887; H 0.891 -3.001 3.368; H 2.563 -2.548 2.980; H -4.622 -0.324 2.585; H -4.887 1.044 1.491; H 2.807 3.532 -2.930; H 1.656 4.556 -2.055; H 2.091 -4.933 -0.169; H 3.443 -3.960 0.435; H -4.465 2.243 3.569; H -3.345 0.982 4.132; H 0.587 4.495 -4.243; H 1.180 2.847 -4.547; H 2.685 -4.964 2.520; H 0.997 -4.983 1.960"}}}, "run_times": ["r²SCAN single point on a molecule, to choose its spin, in VASP (55 atoms): 108 s on 16 vCPUs (AMD EPYC).", "rev-vdW-DF2 relaxation of a crystal and its cell in VASP (220 atoms): 3,133 s on 32 vCPUs (AMD EPYC).", "single points on a crystal, up to r²SCAN+rVV10, in VASP (220 atoms): 1,013 s on 32 vCPUs (AMD EPYC).", "single points on a crystal, up to PBE0, in VASP (220 atoms): 1,657 s on 32 vCPUs (AMD EPYC).", "rev-vdW-DF2 single point on a molecule in its crystal's shape, in VASP (55 atoms): 453 s on 16 vCPUs (AMD EPYC).", "a search of a molecule's shapes, with the learned potential OrbMol-v2 (55 atoms): 93 s on 8 vCPUs (AMD EPYC).", "rev-vdW-DF2 relaxation of a molecule in VASP, 2 runs (55 atoms): 3,377 to 3,928 s each on 16 vCPUs (AMD EPYC).", "single points on a molecule, up to r²SCAN+rVV10, in VASP (55 atoms): 861 s on 16 vCPUs (AMD EPYC).", "single points on a molecule, up to PBE0, in VASP (55 atoms): 2,426 s on 16 vCPUs (AMD EPYC)."]}